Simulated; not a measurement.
{"formula": "AgCuO2", "space_group": "P2_1/c", "property": "spin–orbit splittings at the band edges", "method": {"name": "r²SCAN with spin–orbit coupling", "program": "dft", "known_error": "In our tests on 11 semiconductors with no atom heavier than tellurium, r²SCAN's split-off energies were typically 5% under the measured ones (in Carrier and Wei, arXiv:cond-mat/0403409), while its gaps are usually too narrow, and its spin splittings have had only one test against measurement (Sakano et al., arXiv:1205.3005)."}, "notes": ["The bands, and so the gap, were made self-consistent with spin–orbit coupling, with no atom moved.", "The crystal has an inversion, which with time reversal keeps every level twofold, so no band's spins are split.", "Coordinates of k are in the reciprocal axes of the conventional cell.", "The remaining notes are on the crystal's structure and ground state.", "A real form can lie above another if it is made at high pressure or temperature. DFT can also misrank two forms, as r²SCAN puts rutile above anatase, and hcp Co above bcc.", "r²SCAN binds monovalent Cu in oxides too weakly against divalent Cu and the metal, by about 0.1 eV for each Cu atom in our test against measurement. So it makes Cu₂O unstable against CuO and Cu, though the real one is stable."], "caution": "The crystal's structure or ground state is in some doubt; see the notes after the results.", "values": {"r²SCAN_gap_without_the_coupling_eV": 0.05, "r²SCAN_gap_with_the_coupling_eV": 0.05, "valence_top_at": "Γ", "conduction_bottom_at": "near k = (0.28, 0.14, −0.34)", "valence_spin_splitting_meV": 0, "valence_spin_splitting_coefficient_α_eV_Å": 0, "conduction_spin_splitting_meV": 0, "conduction_spin_splitting_coefficient_α_eV_Å": 0}, "structure": {"cell": {"a": 5.833, "b": 3.278, "c": 5.1, "beta": 108.34}, "sites": [["Ag", "2a", 0, 0, 0], ["Cu", "2d", 0.5, 0, 0.5], ["O", "4e", 0.3172, 0.1624, 0.7207]], "relaxed_in": "r²SCAN", "starting_structure": "a calculated one from the Alexandria database"}, "ground_state": {"method": "r²SCAN", "program": "dft", "energy_above_hull_meV_per_atom": 25, "magnetic_order": "none"}, "notes_on_the_results": {"notes": ["Without the coupling, neither edge is a threefold level that lies clear of the other bands, so no split-off energy is given.", "The remaining notes are on the crystal's structure and ground state.", "The crystal lies 25 meV per atom above another structure of this formula, in space group P6_3/mmc.", "In r²SCAN, a gap as narrow as this crystal's is often half the real one, or less."]}, "run_times": {"this_property": ["r²SCAN+SOC single point with band energies (8 atoms, 280 k-points, with a search for the band edges over many further k-points): 14 s on 16 vCPUs (AMD EPYC)."]}}